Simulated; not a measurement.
{"formula": "Nd2MgSnO6", "space_group": "P2_1/c", "property": "infrared spectrum", "method": {"name": "r²SCAN, from the harmonic vibrations at Γ and the Born charges", "program": "our DFT code", "known_error": "In our tests of r²SCAN on 200 measured infrared and Raman lines of 41 crystals, half of the frequencies were within 1.6% and nine in ten within 7%, soft ones worst, but no intensity was compared with a measurement; none of those tests used our PAW files with 4f in the core."}, "notes": ["By symmetry, the optical modes are 12Ag + 12Bg, seen in Raman spectra alone; and 17Au + 16Bu, seen in infrared spectra alone.", "Only a few kinds of bond are examined in naming a mode's motion, so it may also stretch others.", "The lines are at their harmonic, transverse frequencies. Stability away from Γ wasn't calculated. Intensities are areas, averaged over directions and for a mole of the formula as it's written. A relative one has the largest as 100, and is null where symmetry forbids the line. Brackets give the direction of the field that is absorbed. Only the main shares of the kinetic energy are given.", "The values leave out spin–orbit coupling.", "The remaining notes are on the crystal's structure and ground state.", "Nd is calculated as trivalent, with its 4f electrons held in the core, so their moment and levels are left out. Its PAW file is pslibrary's, regenerated with an added f projector that was set by agreement with VASP.", "The gap in r²SCAN is usually too narrow, but the 4f levels that are left out, above all Pr's and Tb's, can really lie inside a wide gap, and make the real one narrower still.", "The ground state's values with spin–orbit coupling are our DFT code's without it, plus the changes that VASP finds in r²SCAN, since our DFT code can't add it with our PAW files that hold 4f electrons in the core."], "structure": {"cell": {"a": 5.538, "b": 5.748, "c": 9.663, "beta": 124.67}, "sites": [["Nd", "4e", 0.2337, 0.056, 0.7494], ["Mg", "2a", 0, 0, 0], ["Sn", "2d", 0.5, 0, 0.5], ["O", "4e", 0.1494, 0.2003, 0.4471], ["O", "4e", 0.2464, 0.7045, 0.4453], ["O", "4e", 0.3533, 0.0347, 0.2514]], "relaxed_in": "r²SCAN", "starting_structure": "a calculated one from the Open Quantum Materials Database"}, "values": {"infrared_active_lines": 33, "strongest_line_cm-1": 396, "its_intensity_km_per_mol": 986, "total_intensity_km_per_mol": 7613, "highest_polar_longitudinal_frequency_cm-1": 655, "lines": [{"frequency_cm-1": 88, "symmetry": "Au (∥ b)", "relative_intensity": 0, "raman_active": false, "kinetic_energy": "Nd 73%"}, {"frequency_cm-1": 109, "symmetry": "Ag", "relative_intensity": null, "raman_active": true, "kinetic_energy": "Nd 95%"}, {"frequency_cm-1": 113, "symmetry": "Bg", "relative_intensity": null, "raman_active": true, "kinetic_energy": "Nd 97%"}, {"frequency_cm-1": 113, "symmetry": "Au (∥ b)", "relative_intensity": 1, "raman_active": false, "kinetic_energy": "Nd 77%, Sn 17%"}, {"frequency_cm-1": 118, "symmetry": "Bu (⊥ b)", "relative_intensity": 1, "raman_active": false, "kinetic_energy": "Nd 61%, Sn 32%"}, {"frequency_cm-1": 132, "symmetry": "Ag", "relative_intensity": null, "raman_active": true, "kinetic_energy": "Nd 94%"}, {"frequency_cm-1": 137, "symmetry": "Ag", "relative_intensity": null, "raman_active": true, "kinetic_energy": "Nd 83%, O 17%"}, {"frequency_cm-1": 145, "symmetry": "Bg", "relative_intensity": null, "raman_active": true, "kinetic_energy": "Nd 83%, O 17%"}, {"frequency_cm-1": 160, "symmetry": "Bu (⊥ b)", "relative_intensity": 44, "raman_active": false, "kinetic_energy": "Nd 38%, O 37%, Sn 21%"}, {"frequency_cm-1": 161, "symmetry": "Bg", "relative_intensity": null, "raman_active": true, "kinetic_energy": "Nd 95%"}, {"frequency_cm-1": 163, "symmetry": "Au (∥ b)", "relative_intensity": 6, "raman_active": false, "kinetic_energy": "Sn 42%, Nd 27%, O 25%"}, {"frequency_cm-1": 168, "symmetry": "Bu (⊥ b)", "relative_intensity": 37, "raman_active": false, "kinetic_energy": "Nd 37%, Sn 36%, O 22%"}, {"frequency_cm-1": 173, "symmetry": "Bu (⊥ b)", "relative_intensity": 15, "raman_active": false, "kinetic_energy": "Sn 38%, Nd 29%, O 22%"}, {"frequency_cm-1": 187, "symmetry": "Au (∥ b)", "relative_intensity": 4, "raman_active": false, "kinetic_energy": "Sn 79%, O 16%"}, {"frequency_cm-1": 188, "symmetry": "Au (∥ b)", "relative_intensity": 22, "raman_active": false, "kinetic_energy": "Nd 45%, Sn 29%, O 18%"}, {"frequency_cm-1": 211, "symmetry": "Bg", "relative_intensity": null, "raman_active": true, "kinetic_energy": "O 90%"}, {"frequency_cm-1": 233, "symmetry": "Ag", "relative_intensity": null, "raman_active": true, "kinetic_energy": "O 80%, Nd 20%"}, {"frequency_cm-1": 252, "symmetry": "Au (∥ b)", "relative_intensity": 0, "raman_active": false, "kinetic_energy": "O 73%, Sn 21%"}, {"frequency_cm-1": 267, "symmetry": "Bg", "relative_intensity": null, "raman_active": true, "kinetic_energy": "O 98%"}, {"frequency_cm-1": 273, "symmetry": "Bu (⊥ b)", "relative_intensity": 58, "raman_active": false, "kinetic_energy": "O 66%, Sn 31%"}, {"frequency_cm-1": 273, "symmetry": "Au (∥ b)", "relative_intensity": 25, "raman_active": false, "kinetic_energy": "O 51%, Mg 44%"}, {"frequency_cm-1": 283, "symmetry": "Bu (⊥ b)", "relative_intensity": 52, "raman_active": false, "kinetic_energy": "O 49%, Sn 42%"}, {"frequency_cm-1": 288, "symmetry": "Ag", "relative_intensity": null, "raman_active": true, "kinetic_energy": "O 96%"}, {"frequency_cm-1": 296, "symmetry": "Bu (⊥ b)", "relative_intensity": 0, "raman_active": false, "kinetic_energy": "Mg 49%, O 36%"}, {"frequency_cm-1": 298, "symmetry": "Au (∥ b)", "relative_intensity": 30, "raman_active": false, "kinetic_energy": "O 77%"}, {"frequency_cm-1": 315, "symmetry": "Ag", "relative_intensity": null, "raman_active": true, "kinetic_energy": "O 98%"}, {"frequency_cm-1": 320, "symmetry": "Au (∥ b)", "relative_intensity": 35, "raman_active": false, "kinetic_energy": "Mg 40%, O 35%, Sn 24%"}, {"frequency_cm-1": 326, "symmetry": "Bg", "relative_intensity": null, "raman_active": true, "kinetic_energy": "O 94%"}, {"frequency_cm-1": 336, "symmetry": "Bu (⊥ b)", "relative_intensity": 6, "raman_active": false, "kinetic_energy": "Mg 58%, O 32%"}, {"frequency_cm-1": 345, "symmetry": "Au (∥ b)", "relative_intensity": 34, "raman_active": false, "kinetic_energy": "Mg 48%, O 36%"}, {"frequency_cm-1": 346, "symmetry": "Bu (⊥ b)", "relative_intensity": 8, "raman_active": false, "kinetic_energy": "Mg 49%, O 43%"}, {"frequency_cm-1": 357, "symmetry": "Au (∥ b)", "relative_intensity": 36, "raman_active": false, "kinetic_energy": "Mg 58%, O 40%"}, {"frequency_cm-1": 370, "symmetry": "Ag", "relative_intensity": null, "raman_active": true, "kinetic_energy": "O 98%"}, {"frequency_cm-1": 372, "symmetry": "Bg", "relative_intensity": null, "raman_active": true, "kinetic_energy": "O 96%"}, {"frequency_cm-1": 374, "symmetry": "Au (∥ b)", "relative_intensity": 8, "raman_active": false, "kinetic_energy": "O 59%, Mg 36%", "motion": "stretches Mg–O"}, {"frequency_cm-1": 375, "symmetry": "Bu (⊥ b)", "relative_intensity": 59, "raman_active": false, "kinetic_energy": "O 65%, Mg 27%"}, {"frequency_cm-1": 381, "symmetry": "Bu (⊥ b)", "relative_intensity": 72, "raman_active": false, "kinetic_energy": "Mg 51%, O 38%", "motion": "stretches Mg–O"}, {"frequency_cm-1": 396, "symmetry": "Bu (⊥ b)", "relative_intensity": 100, "raman_active": false, "kinetic_energy": "O 70%, Mg 24%", "motion": "stretches Mg–O"}, {"frequency_cm-1": 426, "symmetry": "Au (∥ b)", "relative_intensity": 21, "raman_active": false, "kinetic_energy": "O 77%, Mg 15%"}, {"frequency_cm-1": 426, "symmetry": "Ag", "relative_intensity": null, "raman_active": true, "kinetic_energy": "O 100%"}, {"frequency_cm-1": 438, "symmetry": "Ag", "relative_intensity": null, "raman_active": true, "kinetic_energy": "O 100%"}, {"frequency_cm-1": 440, "symmetry": "Bg", "relative_intensity": null, "raman_active": true, "kinetic_energy": "O 99%"}, {"frequency_cm-1": 466, "symmetry": "Bg", "relative_intensity": null, "raman_active": true, "kinetic_energy": "O 100%", "motion": "stretches Sn–O and Mg–O"}, {"frequency_cm-1": 477, "symmetry": "Bu (⊥ b)", "relative_intensity": 2, "raman_active": false, "kinetic_energy": "O 94%"}, {"frequency_cm-1": 478, "symmetry": "Ag", "relative_intensity": null, "raman_active": true, "kinetic_energy": "O 100%", "motion": "stretches Sn–O"}, {"frequency_cm-1": 484, "symmetry": "Ag", "relative_intensity": null, "raman_active": true, "kinetic_energy": "O 100%", "motion": "stretches Sn–O"}, {"frequency_cm-1": 513, "symmetry": "Au (∥ b)", "relative_intensity": 3, "raman_active": false, "kinetic_energy": "O 83%, Mg 16%", "motion": "stretches Mg–O"}, {"frequency_cm-1": 518, "symmetry": "Bg", "relative_intensity": null, "raman_active": true, "kinetic_energy": "O 100%"}, {"frequency_cm-1": 558, "symmetry": "Bu (⊥ b)", "relative_intensity": 3, "raman_active": false, "kinetic_energy": "O 94%", "motion": "stretches Sn–O"}, {"frequency_cm-1": 564, "symmetry": "Au (∥ b)", "relative_intensity": 35, "raman_active": false, "kinetic_energy": "O 93%", "motion": "stretches Sn–O"}, {"frequency_cm-1": 566, "symmetry": "Au (∥ b)", "relative_intensity": 2, "raman_active": false, "kinetic_energy": "O 91%", "motion": "stretches Sn–O"}, {"frequency_cm-1": 572, "symmetry": "Bu (⊥ b)", "relative_intensity": 31, "raman_active": false, "kinetic_energy": "O 93%", "motion": "stretches Sn–O"}, {"frequency_cm-1": 585, "symmetry": "Au (∥ b)", "relative_intensity": 0, "raman_active": false, "kinetic_energy": "O 91%", "motion": "stretches Sn–O"}, {"frequency_cm-1": 591, "symmetry": "Bu (⊥ b)", "relative_intensity": 22, "raman_active": false, "kinetic_energy": "O 95%", "motion": "stretches Sn–O"}, {"frequency_cm-1": 600, "symmetry": "Bg", "relative_intensity": null, "raman_active": true, "kinetic_energy": "O 98%", "motion": "stretches Sn–O and Mg–O"}, {"frequency_cm-1": 645, "symmetry": "Bg", "relative_intensity": null, "raman_active": true, "kinetic_energy": "O 100%", "motion": "stretches Sn–O"}, {"frequency_cm-1": 652, "symmetry": "Ag", "relative_intensity": null, "raman_active": true, "kinetic_energy": "O 100%", "motion": "stretches Sn–O"}]}, "ground_state": {"method": "r²SCAN", "program": "our DFT code", "energy_above_hull_meV_per_atom": 0, "magnetic_order_without_4f_moments": "none"}, "notes_on_the_results": {"notes": ["The Born charges, as means over directions and each element's atoms, are 3.97 for Nd, 2.21 for Mg, 3.80 for Sn and −2.33 for O. A line's dipole needn't follow from the mean Born charges, since their principal values run from −2.82 to −1.88 for O."]}, "run_times": {"this_property": ["Our DFT code, r²SCAN DFPT Γ-point phonons, permittivity and Born charges with their ground state (20 atoms, 36 k-points, 144-point k-mesh for the field's response in a reduced basis): 9.2 min on 16 vCPUs (AMD EPYC)."]}}